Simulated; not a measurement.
{"formula": "Pd3Cu2Au2", "space_group": "C2/m", "property": "electric field gradients and quadrupole couplings", "method": {"name": "r²SCAN", "program": "our DFT code", "known_error": "These runs use's own PAW data, which differ from the ground state's."}, "notes": ["The gradients are for atoms at rest. Vzz is the tensor's principal value of largest size. A coupling is the size of eQVzz/h, for the isotope's tabulated quadrupole moment Q (Stone, IAEA, INDC(NDS)-0833, 2021). A site's number counts its element's sites in the structure's order.", "Spin–orbit coupling is left out, which can move the gradients at and beside Au. In our tests it moved some heavy elements' by next to nothing, and Bi's in Bi₂Se₃ by over half."], "caution": "Some of these results are doubtful; see the notes after them.", "values": {"sites": {"Pd1": {"Vzz_1e21_V_per_m2": -1.19, "asymmetry": 0.77, "isotope": "105Pd", "quadrupole_coupling_size_MHz": 19.0, "highest_NQR_line_MHz": 5.22}, "Pd2": {"Vzz_1e21_V_per_m2": 1.13, "asymmetry": 0.24, "isotope": "105Pd", "quadrupole_coupling_size_MHz": 18.0, "highest_NQR_line_MHz": 5.35}, "Cu": {"Vzz_1e21_V_per_m2": 1.07, "asymmetry": 0.61, "isotope": "63Cu", "quadrupole_coupling_size_MHz": 5.71, "highest_NQR_line_MHz": 3.03}, "Au": {"Vzz_1e21_V_per_m2": -2.46, "asymmetry": 0.29, "Vzz_axis": "at 61° to its shortest bond (to Cu)", "isotope": "197Au", "quadrupole_coupling_size_MHz": 32.5, "highest_NQR_line_MHz": 16.5}}}, "structure": {"cell": {"a": 8.806, "b": 3.957, "c": 5.942, "beta": 95.39}, "sites": [["Pd", "2a", 0, 0, 0], ["Pd", "4i", 0.2895, 0, 0.8418], ["Cu", "4i", 0.1375, 0, 0.4261], ["Au", "4i", 0.4181, 0, 0.2937]], "relaxed_in": "r²SCAN", "starting_structure": "a calculated one from the Alexandria database"}, "ground_state": {"method": "r²SCAN", "program": "our DFT code", "energy_above_hull_meV_per_atom": 20, "magnetic_order": "none"}, "notes_on_the_results": {"notes": ["By Löwdin's projections in our DFT code, Au's d orbitals hold 9.74 electrons, and dxy + dx²−y² − (dxz + dyz)/2 − dz² is +0.01, with z along the axis of Vzz. These counts move charge from anions to cations, so they compare only between sites with like neighbours, and to about 0.03 electron. A positive imbalance makes Vzz more positive, but uneven p orbitals, which aren't counted, often outweigh it.", "The gradient at Pd1 and Pd2 is what is left of large parts that cancel. In our repeats of gradients over 0.3 × 10²¹ V/m² that passed our other checks, our DFT code's and VASP's sizes differed by over a quarter at 3 of 36 sites of Pd.", "The gradient at Au is less sure than the known error says. Those of linear gold(I) were 11 to 38% too small, and those of square-planar gold(III) up to 1.9 mm/s off, most of all where the measured one is near zero.", "At Pd1, Pd2 and Cu, a coarser mesh of k-points may change the gradient by up to a quarter, or by 0.04 × 10²¹ V/m² where it is small."]}, "run_times": {"this_property": ["Our DFT code, r²SCAN single point with electric field gradients (7 atoms, 4,200 k-points): 56 s on 16 vCPUs (Intel Xeon).", "Our DFT code, r²SCAN single point with electric field gradients on a coarser k-mesh as a check (7 atoms, 1,944 k-points): 3.0 min on 4 vCPUs (Intel Xeon).", "Our DFT code, r²SCAN single point (7 atoms, 972 k-points): 15 s on 16 vCPUs (AMD EPYC).", "Together these used 31 vCPU-minutes."]}}